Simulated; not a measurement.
{"series": "A molecule breaks one of a surface atom's bonds (the etchant: Cl₂; the proton's relay: none; the atom's end groups: H; the atom's bonds to the solid: 3; the kind of bond: an end group's)", "what_changes": "the surface and its site", "about": "These values are gathered from the members' own records, and the series may have further members that aren't given here. A pair of members is compared in the methods that have both. The methods disagree on it if two put it in opposite orders, each by more than any stated margin, and it's otherwise too close to tell if one is within that margin. Signs are counted likewise. A percentage is null where the mean size is within the margin. Agreement between methods doesn't show that they're right.", "quantities": [{"quantity": "the reaction energy, in eV", "methods_and_checks": [{"for": ["Si(100)-(2×1), with one H on each dimer atom; site 1; (*Si)₂(*SiH)SiH; bond to H"], "about": "Plane-wave PAW DFT on slabs in the DFT code, with no zero-point terms. A learned potential proposed the structures, r²SCAN+rVV10 converged them, and any other method is a single point on those. Where 17 saddles from the same search were set against experiments, mostly for small molecules on silicon and metals, r²SCAN+rVV10's energy from the gas was off by 0.38 eV on average (70% of their mean size), and too low in 16. Against seven measured activation energies of eliminations from silanes, halodisilanes and germanes in the gas, r²SCAN+rVV10 with zero-point terms was off by 0.18 eV on average (8%), and missed our mark on the changes between like reactions (0.28 eV off, or about 100% of their mean size). On those molecules ωB97M-V (7%) and CCSD(T) (5%) met our marks. The highest step of one atom's removal didn't predict the measured activation energies of eight whole etches of Si and SiO₂, and missed our mark. Three of those, all by halogens or their atoms, had a stage for which no path to a stable product was found, and the other five were off by 0.8 eV on average (about 80%). RPBE has no dispersion term, so can put a state that dispersion binds, as it does a large adsorbed molecule, far too high. The methods' agreement is therefore also counted without it."}, {"for": ["Si(111), with one H on each top Si atom; site 1; (*Si)₃SiH; bond to H"], "about": "Plane-wave PAW DFT on slabs in the DFT code, with no zero-point terms. A learned potential proposed the structures, r²SCAN+rVV10 converged them, and any other method is a single point on those. Where 17 saddles from the same search were set against experiments, mostly for small molecules on silicon and metals, r²SCAN+rVV10's energy from the gas was off by 0.38 eV on average (70% of their mean size), and too low in 16. Against seven measured activation energies of eliminations from silanes, halodisilanes and germanes in the gas, r²SCAN+rVV10 with zero-point terms was off by 0.18 eV on average (8%), and missed our mark on the changes between like reactions (0.28 eV off, or about 100% of their mean size). On those molecules ωB97M-V (7%) and CCSD(T) (5%) met our marks. The highest step of one atom's removal didn't predict the measured activation energies of eight whole etches of Si and SiO₂, and missed our mark. Three of those, all by halogens or their atoms, had a stage for which no path to a stable product was found, and the other five were off by 0.8 eV on average (about 80%). RPBE has no dispersion term, so can put a state that dispersion binds, as it does a large adsorbed molecule, far too high. The methods' agreement is therefore also counted without it. A value “on a cluster” is a hybrid's on the slab, corrected to the named method on a cluster that is cut from it, and so isn't independent of that hybrid's."}], "members": [{"member": "Si(100)-(2×1), with one H on each dimer atom; site 1; (*Si)₂(*SiH)SiH; bond to H", "note": "Its own record lists a doubt. A search for the etchant's first reaction there has a record of its own.", "r²SCAN+rVV10": -2.77, "HSE06-D3(BJ)": -2.77, "rev-vdW-DF2": -2.57, "RPBE": -2.47, "ωB97M-V": -2.75}, {"member": "Si(111), with one H on each top Si atom; site 1; (*Si)₃SiH; bond to H", "note": "Its own record lists a doubt.", "r²SCAN+rVV10": -2.8, "CCSD(T) on a cluster": -2.82, "HSE06-D3(BJ)": -2.8, "rev-vdW-DF2": -2.61, "RPBE": -2.46, "ωB97M-V on a cluster": -2.82}], "agreement": {"margin": 0.03, "all methods but RPBE and CCSD(T) on a cluster and ωB97M-V on a cluster": {"on_each_member's_sign": {"agree": 2, "disagree": 0}, "on_each_pair's_order": {"agree": 0, "disagree": 0, "too_close_to_tell": 1}}, "all methods": {"on_each_member's_sign": {"agree": 2, "disagree": 0}, "on_each_pair's_order": {"agree": 0, "disagree": 0, "too_close_to_tell": 1}}, "HSE06-D3(BJ) against r²SCAN+rVV10": {"on_each_member's_sign": {"agree": 2, "disagree": 0}, "on_each_pair's_order": {"agree": 0, "disagree": 0, "too_close_to_tell": 1}, "mean_difference": 0.0, "mean_absolute_difference_as_percent_of_the_mean_size": 0.0, "mean_absolute_difference_in_changes_between_members_as_percent_of_their_mean_size": null}, "rev-vdW-DF2 against r²SCAN+rVV10": {"on_each_member's_sign": {"agree": 2, "disagree": 0}, "on_each_pair's_order": {"agree": 0, "disagree": 0, "too_close_to_tell": 1}, "mean_difference": 0.195, "mean_absolute_difference_as_percent_of_the_mean_size": 7.0, "mean_absolute_difference_in_changes_between_members_as_percent_of_their_mean_size": null}, "RPBE against r²SCAN+rVV10": {"on_each_member's_sign": {"agree": 2, "disagree": 0}, "on_each_pair's_order": {"agree": 0, "disagree": 0, "too_close_to_tell": 1}, "mean_difference": 0.32, "mean_absolute_difference_as_percent_of_the_mean_size": 11.5, "mean_absolute_difference_in_changes_between_members_as_percent_of_their_mean_size": null}}}]}